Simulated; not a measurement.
{"formula": "Cs6SF4", "space_group": "Cmcm", "property": "Bader charges", "method": {"name": "r²SCAN+rVV10, with Bader's analysis of the density", "program": "our DFT code", "known_error": "In our tests on over 100 crystals, our DFT code's and VASP's mean charges of an element differed by 0.01 e in the median, and by about 0.3 e at most, in perchlorates, where our DFT code's match a calculation with all the electrons."}, "notes": ["Sites are numbered by element in the order of the structure's list, and are given only where an element's atoms differ by 0.05 e or more.", "A Bader charge is not an oxidation state: in a salt it's usually smaller, and in an alloy it also counts how the atoms share the space.", "Our own script averages the atoms' charges, and gives any maximum of the density on a bond between two like atoms of a non-metal or metalloid to those atoms.", "The remaining notes are on the crystal's structure and ground state.", "The gap in r²SCAN+rVV10 is typically 20 to 30% too narrow, by our tests."], "structure": {"cell": {"a": 4.458, "b": 13.67, "c": 21.598}, "sites": [["Cs", "4a", 0, 0, 0], ["Cs", "4c", 0, 0.1639, 0.25], ["Cs", "8f", 0, 0.2676, 0.5848], ["Cs", "8f", 0, 0.4582, 0.156], ["S", "4c", 0, 0.8421, 0.25], ["F", "8f", 0, 0.0991, 0.1206], ["F", "8f", 0, 0.363, 0.0371]], "relaxed_in": "r²SCAN+rVV10", "starting_structure": "a calculated one from the Alexandria database"}, "values": {"mean_charges_e": {"Cs": 0.84, "S": -1.47, "F": -0.89}, "charges_of_unlike_sites_e": {"Cs1": 0.89, "Cs2": 0.77, "Cs3": 0.87, "Cs4": 0.81}, "mean_basin_volumes_Å3": {"Cs": 36.4, "S": 39.6, "F": 17.7}}, "ground_state": {"method": "r²SCAN+rVV10", "program": "our DFT code", "energy_above_hull_meV_per_atom": 25, "magnetic_order": "none"}, "run_times": {"this_property": ["Our DFT code, r²SCAN+rVV10 single point with Bader charges (22 atoms, 96 k-points): 35 s on 16 vCPUs (Intel Xeon)."]}}